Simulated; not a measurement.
{"formula": "ScP3O9", "space_group": "Cc", "property": "Bader charges", "method": {"name": "r²SCAN, with Bader's analysis of the density", "program": "our DFT code", "known_error": "In our tests on over 100 crystals, our DFT code's and VASP's mean charges of an element differed by 0.01 e in the median, and by about 0.3 e at most, in perchlorates, where our DFT code's match a calculation with all the electrons."}, "notes": ["Sites are numbered by element in the order of the structure's list, and are given only where an element's atoms differ by 0.05 e or more.", "A Bader charge is not an oxidation state: in a salt it's usually smaller, and in an alloy it also counts how the atoms share the space.", "Our own script averages the atoms' charges, and gives any maximum of the density on a bond between two like atoms of a non-metal or metalloid to those atoms.", "The remaining notes are on the crystal's structure and ground state.", "The gap in r²SCAN is typically 20 to 30% too narrow, by our tests."], "values": {"mean_charges_e": {"Sc": 2.26, "P": 3.91, "O": -1.55}, "charges_of_unlike_sites_e": {"O1": -1.52, "O2": -1.52, "O3": -1.53, "O4": -1.53, "O5": -1.53, "O6": -1.53, "O7": -1.53, "O8": -1.53, "O9": -1.53, "O10": -1.61, "O11": -1.61, "O12": -1.61, "O13": -1.6, "O14": -1.61, "O15": -1.6, "O16": -1.61, "O17": -1.61, "O18": -1.61, "O19": -1.52, "O20": -1.53, "O21": -1.53, "O22": -1.52, "O23": -1.53, "O24": -1.52, "O25": -1.53, "O26": -1.52, "O27": -1.52}, "mean_basin_volumes_Å3": {"Sc": 8.3, "P": 2.8, "O": 16.8}}, "structure": {"cell": {"a": 13.586, "b": 19.591, "c": 9.725, "beta": 127.08}, "sites": [["Sc", "4a", 0, 0.0776, 0], ["Sc", "4a", 0.0018, 0.4105, 0.0005], ["Sc", "4a", 0.4828, 0.2566, 0.9633], ["P", "4a", 0.1369, 0.1952, 0.3073], ["P", "4a", 0.1372, 0.1364, 0.8193], ["P", "4a", 0.1474, 0.4715, 0.8343], ["P", "4a", 0.2252, 0.3585, 0.7035], ["P", "4a", 0.2547, 0.3102, 0.2576], ["P", "4a", 0.2642, 0.0246, 0.776], ["P", "4a", 0.3432, 0.1371, 0.6508], ["P", "4a", 0.349, 0.1998, 0.1482], ["P", "4a", 0.3552, 0.469, 0.6674], ["O", "4a", 0.0312, 0.2185, 0.3036], ["O", "4a", 0.0449, 0.1048, 0.8358], ["O", "4a", 0.0551, 0.4612, 0.8678], ["O", "4a", 0.0905, 0.1692, 0.6523], ["O", "4a", 0.1068, 0.161, 0.1493], ["O", "4a", 0.1253, 0.4724, 0.2157], ["O", "4a", 0.1305, 0.3108, 0.57], ["O", "4a", 0.1342, 0.3329, 0.0977], ["O", "4a", 0.1459, 0.0072, 0.133], ["O", "4a", 0.1607, 0.4009, 0.7679], ["O", "4a", 0.2161, 0.1443, 0.4644], ["O", "4a", 0.2159, 0.1906, 0.9692], ["O", "4a", 0.2326, 0.2558, 0.3594], ["O", "4a", 0.2414, 0.0819, 0.8702], ["O", "4a", 0.2517, 0.4121, 0.6056], ["O", "4a", 0.281, 0.4775, 0.0143], ["O", "4a", 0.3237, 0.0637, 0.6995], ["O", "4a", 0.3301, 0.2707, 0.2066], ["O", "4a", 0.3407, 0.3626, 0.3836], ["O", "4a", 0.3435, 0.3301, 0.8555], ["O", "4a", 0.3534, 0.1892, 0.7702], ["O", "4a", 0.3619, 0.02, 0.4164], ["O", "4a", 0.3753, 0.1457, 0.2737], ["O", "4a", 0.3881, 0.4996, 0.3296], ["O", "4a", 0.4423, 0.2114, 0.1171], ["O", "4a", 0.4462, 0.1334, 0.6371], ["O", "4a", 0.4595, 0.4425, 0.6715]], "relaxed_in": "r²SCAN", "starting_structure": "a calculated one from the Materials Project"}, "ground_state": {"method": "r²SCAN", "program": "our DFT code", "energy_above_hull_meV_per_atom": 0, "magnetic_order": "none"}, "notes_on_the_results": {"notes": ["The basins leave out 2% of the cell, where the density is under 0.001 electrons per bohr³."]}, "run_times": {"this_property": ["Our DFT code, r²SCAN single point with Bader charges (78 atoms, 40 k-points): 1.9 min on 16 vCPUs (AMD EPYC)."]}}